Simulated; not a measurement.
{"formula": "NaAgMnTe2", "space_group": "P3m1", "property": "effective masses", "method": {"name": "r²SCAN+rVV10 without spin–orbit coupling or phonons, as the bare bands' conductivity masses, averaged over each edge's carriers at 300 K", "program": "The DFT code and BoltzTraP2 26.3.1", "known_error": "We have no test on magnets, whose masses depend strongly on the functional."}, "notes": ["A carrier's mass is the harmonic mean over directions.", "The distance to the next band is the least at one k-point, among the states within 0.1 eV of the edge.", "The masses are averaged over magnetic domains.", "Spin–orbit coupling on its heavy atoms can change the masses markedly.", "The moments are held in their order, which a real crystal may have lost at 300 K. Another order, even of nearly the same energy, can halve or double a heavy mass.", "The remaining notes are on the crystal's structure and ground state.", "A non-collinear magnetic order, of which none was calculated, may be lower.", "Without a U, the gap in r²SCAN+rVV10 of a compound with moments on an open d shell can be several times too narrow.", "With spin–orbit coupling a gap in r²SCAN+rVV10 is usually too narrow, so it needn't be nearer the real one than the gap without.", "r²SCAN+rVV10 can choose the wrong magnetic order, or give one to a crystal that really has none."], "caution": "Some of these results are doubtful; see the notes after them.", "structure": {"cell": {"a": 4.515, "c": 7.622}, "sites": [["Na", "1a", 0, 0, 0], ["Ag", "1b", "1/3", "2/3", 0.3627], ["Mn", "1c", "2/3", "1/3", 0.5886], ["Te", "1b", "1/3", "2/3", 0.7341], ["Te", "1c", "2/3", "1/3", 0.2306]], "relaxed_in": "r²SCAN+rVV10", "starting_structure": "a calculated one, made by putting other elements into a structure from the Materials Project or the Crystallography Open Database and relaxing it with the learned potential PET-OMat"}, "values": {"electron_mass_mₑ": 1.6, "electron_masses_by_direction_mₑ": {"in the ab plane": 1.1, "along c": 14}, "electron_density_of_states_mass_mₑ": 2.8, "effective_density_of_conduction_states_at_300_K_per_cm3": 1.2e+20, "distance_to_the_next_conduction_band_of_its_spin_eV": 0.02, "hole_mass_mₑ": 0.62, "hole_masses_by_direction_mₑ": {"in the ab plane": 0.44, "along c": 4.0}, "hole_density_of_states_mass_mₑ": 0.98, "effective_density_of_valence_states_at_300_K_per_cm3": 2.4e+19, "distance_to_the_next_valence_band_of_its_spin_eV": 0.01}, "ground_state": {"method": "r²SCAN+rVV10", "program": "dft", "energy_above_hull_meV_per_atom": 6, "magnetic_order": "antiferromagnetic"}, "notes_on_the_results": {"notes": ["HSE06 puts a band edge in another valley, so the masses may differ from these.", "The magnetic cell is twice as large as the crystal's primitive cell. That folds the bands, so the next band can be the same one, brought from another wavevector."]}, "run_times": {"this_property": ["r²SCAN+rVV10 single point with band energies, 6 runs (10 atoms, 144 k-points, spin-polarised): from 33 s (bands at 64 k-points) to 73 s (bands at 320 k-points) on 16 vCPUs (Intel Xeon), summing to 5.3 min.", "BoltzTraP2, band interpolation and Boltzmann transport (10 atoms, 12 bands, 777 irreducible k-points): 29 s on 4 vCPUs (AMD EPYC).", "Together these used 87 vCPU-minutes."]}}